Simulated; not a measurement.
{"formula": "C6H4N4S", "space_group": "Pbcn", "property": "Bader charges", "method": {"name": "r²SCAN+rVV10, with Bader's analysis of the density", "program": "our DFT code", "known_error": "In our tests on over 100 crystals, our DFT code's and VASP's mean charges of an element differed by 0.01 e in the median, and by about 0.3 e at most, in perchlorates, where our DFT code's match a calculation with all the electrons."}, "notes": ["Sites are numbered by element in the order of the structure's list, and are given only where an element's atoms differ by 0.05 e or more.", "A Bader charge is not an oxidation state: in a salt it's usually smaller, and in an alloy it also counts how the atoms share the space.", "Our own script averages the atoms' charges, and gives any maximum of the density on a bond between two like atoms of a non-metal or metalloid to those atoms.", "The remaining notes are on the crystal's structure and ground state.", "In a crystal of molecules, the gap in r²SCAN+rVV10 was typically 35 to 45% narrower than by G₀W₀ in our tests."], "structure": {"cell": {"a": 3.817, "b": 13.529, "c": 12.677}, "sites": [["C", "8d", 0.0829, 0.0691, 0.1981], ["C", "8d", 0.1496, 0.1637, 0.1616], ["C", "8d", 0.1758, 0.0145, 0.6404], ["H", "8d", 0.0742, 0.3587, 0.5251], ["H", "8d", 0.1234, 0.2369, 0.5623], ["N", "8d", 0.2001, 0.3081, 0.5707], ["N", "8d", 0.2449, 0.417, 0.0903], ["S", "4c", 0, 0.2532, 0.25]], "relaxed_in": "r²SCAN+rVV10", "starting_structure": "a measured one from the Crystallography Open Database"}, "values": {"mean_charges_e": {"C": 0.5, "H": 0.49, "N": -1.32, "S": 0.31}, "charges_of_unlike_sites_e": {"C1": 0.19, "C2": 0.42, "C3": 0.9}, "mean_basin_volumes_Å3": {"C": 9.3, "H": 2.8, "N": 18.2, "S": 24.0}}, "ground_state": {"method": "r²SCAN+rVV10", "program": "our DFT code", "energy_above_hull_meV_per_atom": 251, "magnetic_order": "none"}, "run_times": {"this_property": ["Our DFT code, r²SCAN+rVV10 single point with Bader charges (60 atoms, 56 k-points): 40 s on 16 vCPUs (Intel Xeon)."]}}